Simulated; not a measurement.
{"formula": "SrSe", "space_group": "Fm-3m", "property": "the optical frequencies, with the atoms that move in each", "method": {"name": "lattice dynamics at Γ, starting from the crystal as relaxed in MS2", "program": "VASP 6.6.1", "run_in": "MS2", "as_run": ["VASP calculated the vibrations at Γ from displacements in MS2, for the relaxed crystal."], "in_general": "The harmonic frequencies at the zone centre of the primitive cell are calculated in the ground state's own method and magnetic order, for a metal or an insulator. They leave out the longitudinal shift, anharmonicity and the rest of the zone, so they can't show that a crystal is stable. Against 15 or more crystals' measurements, r²SCAN's and HSE06's highest frequency was typically 2 or 3% off, more if soft. Our DFT code gives the force constants, or VASP the forces on displaced atoms, from which our own scripts take them. The scripts impose the crystal's symmetry and the acoustic sum rule, and find the modes."}, "notes": ["VASP calculated the vibrations at Γ from displacements in MS2, for the relaxed crystal."], "structure": {"cell": {"a": 6.256}, "sites": [["Sr", "4a", 0, 0, 0], ["Se", "4b", 0.5, 0.5, 0.5]], "relaxed_in": "MS2", "starting_structure": "a measured one from the Crystallography Open Database"}, "values": {"lowest_optical_vibration_at_Γ_in_cm⁻¹": 139, "highest_vibration_at_Γ_without_the_longitudinal_shift_in_cm⁻¹": 139}, "notes_on_the_results": {"notes": ["Optical vibrations at Γ in cm⁻¹: 139 (×3). Its kinetic energy is 53% Se and 47% Sr. In a polar crystal these are the transverse frequencies.", "Each element's frequency in cm⁻¹, if one of its atoms moved in every primitive cell, all in step, with the other atoms held, as a root mean square over sites and directions: Sr 96 and Se 101. The root mean square of all the frequencies at Γ, with the three acoustic ones as zero, is 98 cm⁻¹."]}, "run_times": {"this_calculation": ["VASP, MS2 forces in one displaced cell for Γ phonons, 2 runs (2 atoms, 5×5×5 k-mesh): 22 s each on 16 vCPUs."]}}